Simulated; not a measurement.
{"formula": "NaAgGa2S4", "space_group": "I-4", "property": "band gap", "method": {"name": "HSE06, without phonons or spin–orbit coupling, but for the values that name the coupling", "program": "dft", "known_error": "In our tests on 80 compounds of Cu or Ag, HSE06 missed the measured gap by 0.35 eV on average, and was usually too narrow."}, "notes": ["Coordinates of k are in the reciprocal axes of the conventional cell."], "values": {"band_gap_eV": 2.94, "gap_type": "direct", "valence_top_at": "Γ", "conduction_bottom_at": "Γ", "least_direct_gap_eV": 2.94, "band_gap_with_spin_orbit_eV": 2.92}, "structure": {"cell": {"a": 5.988, "c": 9.918}, "sites": [["Na", "2a", 0, 0, 0], ["Ag", "2c", 0, 0.5, 0.25], ["Ga", "2b", 0, 0, 0.5], ["Ga", "2d", 0, 0.5, 0.75], ["S", "8g", 0.1998, 0.2426, 0.629]], "relaxed_in": "r²SCAN", "starting_structure": "a calculated one from the Open Quantum Materials Database"}, "ground_state": {"method": "r²SCAN", "program": "dft", "energy_above_hull_meV_per_atom": 11, "band_gap_eV": 2.23, "magnetic_order": "none"}, "notes_on_the_results": {"notes": ["The valence bands are as high at a point near k = (0.02, 0.59, 0), to within 0.01 eV.", "The gap with spin–orbit coupling is HSE06's, less the 0.02 eV that the coupling takes from the gap in r²SCAN on this structure."]}, "run_times": {"this_property": ["HSE06 single point with band energies (8 atoms, 4×4×4 k-mesh, bands at 1 k-point): 14 s on 16 vCPUs (AMD EPYC).", "r²SCAN+SOC single point with band energies (8 atoms, 4×4×4 k-mesh, with a search for the band edges over many further k-points): 16 s on 16 vCPUs (AMD EPYC).", "Together these used 8.0 vCPU-minutes.", "Of these, the runs added for a study of the band edges with spin–orbit coupling (methods run: r²SCAN+SOC) used 4.3 vCPU-minutes.", "A calculation may also rest on runs that weren't added for it."]}}